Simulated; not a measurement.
{"formula": "K4Nb6O17", "space_group": "Pnma", "property": "a calculation that gave no result", "of": "the electronic and static permittivities, Born charges and optical vibrations at Γ", "method": {"name": "the dielectric response, starting from the crystal as relaxed in HSE06+D3", "program": "Our DFT code and perhaps 0.2.0", "in_general": "Perturbation theory gives the electronic permittivity and, except in most magnets, the Born charges. Where it can't take the ground state's functional, another stands in. Harmonic vibrations give the ions' part. Against measurements, r²SCAN's electronic permittivity was typically 5% off (HSE06's 2%), at worst 31% high or 66% low, and the top frequency 3%. Across 120 crystals, r²SCAN's static permittivity was typically 4% off below 20, and 21% above. Our DFT code gives the electrons' response and force constants. A repeat uses VASP. Our own scripts take slopes where runs give only forces or Berry phases, impose symmetry and sum rules, find the modes, and apply Gonze and Lee's formulas."}, "notes": ["Its times may leave out other runs that it had begun."], "structure": {"cell": {"a": 32.557, "b": 7.759, "c": 6.426}, "sites": [["K", "4c", 0.0202, 0.25, 0.2158], ["K", "4c", 0.0839, 0.25, 0.6681], ["K", "4c", 0.2177, 0.25, 0.3541], ["K", "4c", 0.28, 0.25, 0.8499], ["Nb", "4c", 0.4053, 0.25, 0.3608], ["Nb", "4c", 0.4521, 0.25, 0.8171], ["Nb", "8d", 0.1258, 0.0071, 0.238], ["Nb", "8d", 0.1752, 0.0022, 0.7948], ["O", "4c", 0.0047, 0.25, 0.626], ["O", "4c", 0.1196, 0.25, 0.2129], ["O", "4c", 0.1702, 0.25, 0.7778], ["O", "4c", 0.3422, 0.25, 0.2842], ["O", "4c", 0.3809, 0.25, 0.6978], ["O", "4c", 0.4299, 0.25, 0.1089], ["O", "4c", 0.4554, 0.25, 0.5124], ["O", "8d", 0.0675, 0.5116, 0.3094], ["O", "8d", 0.1086, 0.5118, 0.9123], ["O", "8d", 0.1488, 0.0041, 0.4985], ["O", "8d", 0.1798, 0.5032, 0.0942], ["O", "8d", 0.2262, 0.5243, 0.71]], "relaxed_in": "HSE06+D3", "starting_structure": "a measured one from the Crystallography Open Database"}, "notes_on_the_results": {"notes": ["It was stopped before it finished."]}, "run_times": {"this_calculation": ["Our DFT code, r²SCAN DFPT Γ-point phonons with their ground state, 2 runs (108 atoms): 52 min (9 k-points) and 52 min (12 k-points) on 16 vCPUs (AMD EPYC).", "Our DFT code, HSE06 single point (108 atoms, 4 k-points): 3.8 min on 16 vCPUs (AMD EPYC).", "Our DFT code, HSE06 DFPT permittivity and Born charges with their ground state, unfinished (108 atoms, 4 k-points): 10 h on 32 vCPUs (Intel Xeon).", "Together these used 349 vCPU-hours."]}}